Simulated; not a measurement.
{"formula": "Sr2Pd6Sb", "space_group": "C2/m", "property": "optical response and colour of a metal", "method": {"name": "r²SCAN", "program": "dft", "known_error": "In our tests on 21 metals, its reflectance near 633 nm missed the measured one by 4 percentage points in the median, but by 19 to 28 in copper, TiN and AuAl₂, and in an earlier test by 38 in VN."}, "notes": ["The spectrum is that of independent particles, without local fields or spin–orbit coupling. The free electrons' damping isn't calculated, but taken as 0.1 eV. The transitions between bands are smeared by 0.1 eV, and their lifetimes, which would smooth peaks and dips, are left out.", "A reflectance is a flat surface's at normal incidence, and the colour is that of its mirror reflection in daylight. They and ε are means over polarisations. The film is free-standing and has that mean ε, and the sunlight is AM1.5G. The sphere is far smaller than the wavelength, and a value for a range is a mean over photon energy.", "The lowest plasmon is taken as the first energy at which ε₁ rises through zero with an ε₂ under 2, or under 5 if that zero is sharp."], "structure": {"cell": {"a": 10.213, "b": 5.831, "c": 6.301, "beta": 104.89}, "sites": [["Sr", "4i", 0.3621, 0, 0.1729], ["Pd", "4i", 0.1183, 0, 0.6771], ["Pd", "8j", 0.1425, 0.2613, 0.3198], ["Sb", "2a", 0, 0, 0]], "relaxed_in": "r²SCAN", "starting_structure": "a calculated one from the Alexandria database"}, "values": {"unscreened_plasma_energy_of_free_electrons_eV": 3.73, "least_unscreened_plasma_energy_over_polarisations_eV": 3.25, "polarisation_of_plasmon_and_onset": "in the direction in which the crystal conducts best", "lowest_plasmon_eV": null, "interband_onset_eV": null, "reflectance_percent": {"450 nm": 47, "550 nm": 50, "633 nm": 54, "650 nm": 54}, "permittivity_at_633_nm": {"ε1": -4.0, "ε2": 15}, "interband_ε2": {"0.5 eV": 59, "0.75 eV": 35, "1 eV": 29, "1.25 eV": 24, "1.5 eV": 19, "2 eV": 14, "3 eV": 9.5, "5 eV": 5.3}, "plasmonic_quality_−ε1/ε2_at_633_nm": 0.28, "colour_CIELAB": {"L*": 76, "a*": 4, "b*": 3, "C*": 5}, "sunlight_absorbed_by_an_opaque_piece_percent": 43, "daylight_through_a_10_nm_film_percent": 36, "width_of_hyperbolic_range_eV": 0.0, "absorption_of_a_small_sphere_in_water_um2_per_um3": {"400 to 700 nm": 22, "700 to 1350 nm": 6.6}, "mean_interband_ε2_from_800_to_2500_nm": 31}, "ground_state": {"method": "r²SCAN", "program": "dft", "energy_above_hull_meV_per_atom": 32, "magnetic_order": "none"}, "notes_on_the_results": {"notes": ["The free electrons' plasma energy is 3.73 eV (4.5 at 42° from c, 3.4 at 27° from a and 3.2 along b). The plasmon is given for light polarised in the direction in which the crystal conducts best. That polarisation's ε₁ first rises through zero at 7.22 eV, but with an ε₂ of 2.4 that is too damped to count as a plasmon. With such a loss a zero counts only if its width is under a fifth of its energy, and this one's width is 3.35 eV. That polarisation has no plasmon up to 24 eV.", "For light polarised in the direction in which the crystal conducts best, the ε₂ of the transitions between bands is already over 1 at 0.3 eV, the lowest energy that is looked at, so no onset is given.", "At 633 nm, by axis, ε is −9.9 + 17i nearly perpendicular to the ab plane, −2.8 + 13i at 5° from a and 0.52 + 14i along b. Depending on the polarisation, the reflectance runs from 47 to 65%, a contrast of 18 points.", "The absorption of a small sphere of it in water has no strong, clear peak between 0.5 and 5 eV, but rises to 77 μm² per μm³ by 5 eV. The sphere's plasmon needs ε₁ near −3.5 and a small ε₂.", "From 6.94 eV to 7.66 eV, ε₁ is negative for one polarisation and positive for another, and that is the widest of several such stretches. But to count as hyperbolic it has to be larger in size than ε₂ in both, and no such range is 0.05 eV wide. Within that stretch it comes nearest at 7.13 eV, where ε is −0.38 + 2.8i along c and 0.38 + 2.8i along b."]}, "run_times": {"this_property": ["r²SCAN single point with independent-particle optics (9 atoms, 360 k-points, 180-point k-mesh for the optics, 166 bands, k·p interpolation between the k-points): 3.1 min on 4 vCPUs (AMD EPYC)."]}}